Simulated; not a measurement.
{"formula": "Cu2HgSnSe2S2", "space_group": "C2", "property": "core-level shift in X-ray photoemission", "of": {"line": "Cu 2p", "reference": "copper, in space group 225"}, "method": {"name": "r²SCAN without spin–orbit coupling, with a core electron taken out of one atom in a supercell of 48 atoms, and the valence electrons relaxed (ΔSCF). Our own script subtracts the reference crystal's result", "program": "VASP 6.6.1", "known_error": "In our tests on 43 lines of metals it missed the measured shifts by 0.3 eV on average, and Pd's and Pt's in intermetallics were about 0.6 too high."}, "notes": ["A positive shift is a higher binding energy than the reference's. The initial-state part is from the level's depth in the ground state, and the screening part is positive where the hole is screened less well than in the reference. Satellites, vibrations and surfaces are left out.", "The level's depth is from the crystal's own cell, and the screening part from two runs of the supercell with the same settings, with the hole and without. There the hole's atom is a species of its own, and the others may have softer PAW files.", "The reference was calculated at its measured structure.", "The remaining notes are on the crystal's structure and ground state.", "r²SCAN puts Cu's and Ag's filled d levels too high, so such a compound's gap is typically 0.6 to 1.1 eV too narrow, and can close."], "caution": "Some of these results are doubtful; see the notes after them.", "values": {"binding_energy_from_the_fermi_level_eV": 932.12, "binding_energy_shift_eV": -0.58, "initial_state_part_eV": -1.22, "screening_part_eV": 0.64, "counted_from": "the Fermi level", "reference_counted_from": "the Fermi level"}, "structure": {"cell": {"a": 12.547, "b": 5.716, "c": 5.73, "beta": 116.69}, "sites": [["Cu", "4c", 0.2502, 0, 0.2793], ["Hg", "2a", 0, 0.4961, 0], ["Sn", "2b", 0, 0.0124, 0.5], ["Se", "4c", 0.1445, 0.7621, 0.8853], ["S", "4c", 0.1389, 0.2444, 0.3974]], "relaxed_in": "r²SCAN", "starting_structure": "a calculated one from the Open Quantum Materials Database"}, "ground_state": {"method": "r²SCAN", "program": "our DFT code", "energy_above_hull_meV_per_atom": 20, "magnetic_order": "none"}, "notes_on_the_results": {"notes": ["The crystal has too few states at the Fermi level to take the hole's electron, so the supercell is left charged, with no correction for that. The energies may be too low by 0.1 to 0.3 eV."]}, "run_times": {"this_property": ["VASP, r²SCAN ground state with its core levels, 2 runs: 18 s (1 atom, 26×26×26 k-mesh) and 4.8 min (8 atoms, 560 k-points) on 16 vCPUs.", "VASP, r²SCAN ΔSCF core-level binding energy from a ground state and a core-hole run, 3 runs: from 3.9 min (27 atoms, 4×4×4 k-mesh) to 26 min (48 atoms, 3×3×3 k-mesh) on 16 vCPUs, summing to 47 min.", "Together these used 14 vCPU-hours.", "Its runs, timed or not, include those on its reference."]}}